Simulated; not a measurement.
{"formula": "CaV2O4", "space_group": "P2_1/c", "property": "electronic permittivity and Born charges", "method": {"name": "HSE06 perturbation theory, with the ions held, on the structure from r²SCAN+U (U = 1 eV on V), in its magnetic order", "program": "dft", "known_error": "In our tests of HSE06 on 15 magnetic insulators, beside four in which it gave no value or didn't finish, the electronic permittivity was typically 6% from the measured one, and no crystal's mean error was much over 10%, except in two compounds of Eu, whose values were 20 and 51% too high."}, "notes": ["The indices and the reflectance, at normal incidence, hold well below the gap and above the vibrations, and the polarisability is by Clausius and Mossotti's relation. A single permittivity is a mean over directions, and the single index and the reflectance follow from the mean electronic permittivity. The principal indices are listed lowest first, and the birefringence is their spread.", "Tensors have x along a and y in the plane of a and b, and a Born tensor is that of the atom at its site's listed position, with a row for each direction of the field. An element's sites are numbered in the structure's order.", "The structure's stability wasn't tested in HSE06.", "The remaining notes are on the crystal's structure and ground state.", "In our tests on oxides, the gap in r²SCAN with a U missed measured ones by 0.5 eV on average, and was about as often too wide as too narrow.", "r²SCAN+U can choose the wrong magnetic order, or give one to a crystal that really has none.", "With a U, an order of the d orbitals can distort a crystal far more than it really does."], "caution": "Some of these results are doubtful; see the notes after them.", "values": {"electronic_permittivity": 4.69, "refractive_index": 2.17, "principal_refractive_indices": [2.111, 2.192, 2.194], "birefringence": 0.083, "reflectance_below_the_gap": 0.136, "electronic_polarisability_Å3_per_formula_unit": 9.76, "electronic_permittivity_tensor": [[4.77, 0, 0.11], [0, 4.81, 0], [0.11, 0, 4.5]], "born_charges_e": [{"site": "Ca", "mean": 2.56, "tensor": [[2.29, -0.02, 0.03], [0, 2.58, 0.02], [0, 0.06, 2.8]]}, {"site": "V1", "mean": 3.47, "tensor": [[3.47, -0.05, 0.2], [0.03, 4.03, 0.06], [0.34, 0.01, 2.9]]}, {"site": "V2", "mean": 3.38, "tensor": [[3.59, -0.35, 0.17], [-0.54, 3.17, 0.46], [0.13, 0.56, 3.38]]}, {"site": "O1", "mean": -2.43, "tensor": [[-2.39, -0.31, -0.1], [-0.32, -3.13, -0.63], [-0.15, -0.52, -1.78]]}, {"site": "O2", "mean": -2.28, "tensor": [[-2.2, -0.06, -0.01], [0.11, -2.52, 0.14], [-0.1, -0.05, -2.12]]}, {"site": "O3", "mean": -2.28, "tensor": [[-2.28, 0.12, 0.03], [0.21, -2.37, -0.25], [0.01, -0.08, -2.2]]}, {"site": "O4", "mean": -2.41, "tensor": [[-2.48, 0.09, -0.32], [0.04, -1.75, -0.02], [-0.22, -0.08, -2.99]]}]}, "structure": {"cell": {"a": 3.021, "b": 10.671, "c": 9.198, "beta": 90.84}, "sites": [["Ca", "4e", 0.2404, 0.154, 0.244], ["V", "4e", 0.2499, 0.1118, 0.5664], ["V", "4e", 0.2563, 0.6048, 0.581], ["O", "4e", 0.2225, 0.2188, 0.9782], ["O", "4e", 0.2484, 0.5725, 0.0819], ["O", "4e", 0.2583, 0.5253, 0.3835], ["O", "4e", 0.271, 0.6632, 0.7907]], "relaxed_in": "r²SCAN+U (U = 1 eV on V)", "starting_structure": "a measured one from the Crystallography Open Database"}, "ground_state": {"method": "r²SCAN+U", "program": "dft", "energy_above_hull_meV_per_atom": 0, "magnetic_order": "antiferromagnetic"}, "notes_on_the_results": {"notes": ["Where the gap without exact exchange is narrow or closed, as it is here, HSE06's electronic permittivity can be far off.", "The remaining notes are on the crystal's structure and ground state.", "The crystal's relaxation began in space group Pnma with 28 atoms in the primitive cell, and didn't keep that symmetry."]}, "run_times": {"this_property": ["HSE06 single point (56 atoms, 12 k-points, spin-polarised): 56 min on 16 vCPUs (Intel Xeon).", "HSE06 DFPT permittivity and Born charges with their ground state (56 atoms, 12 k-points, spin-polarised): 3.5 h on 32 vCPUs (AMD EPYC).", "Together these used 127 vCPU-hours."]}}